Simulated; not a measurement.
{"formula": "Gd5C6Cl3", "space_group": "C2/m", "property": "Mössbauer parameters", "of": {"nucleus": "155Gd"}, "method": {"name": "r²SCAN", "program": "dft", "known_error": "In our tests its isomer shifts missed 17 measured ones by 0.02 mm/s on average, of a range of 0.7."}, "notes": ["The parameters are for atoms at rest. Velocities are for the γ ray of 86.5 keV. The coupling is eQVzz, for the ground level's tabulated quadrupole moment Q of +1270 mb (Stone, IAEA, INDC(NDS)-0833, 2021). A site's number counts its element's sites in the structure's order.", "The isomer shift is against a source in SmPd₃, from the density at the nucleus by a straight line that is fitted to the measured shifts of 17 sites. Thirteen of those sites are in closely related silicides, and none is in an oxide. In our tests on three metals, Vzz was 0.4 to 1.6 times the measured one.", "Spin–orbit coupling is left out, which can move the gradients at and beside Gd. In our tests it moved some heavy elements' by next to nothing, and Bi's in Bi₂Se₃ by over half.", "The gradients are those of the magnetic state, whose order, uneven filling of the orbitals or slight distortion can give a site a gradient or an asymmetry that the structure's symmetry forbids.", "Where the asymmetry is near 1, the signs and Vzz's axis say little.", "A range runs over a site's atoms, which the magnetic state makes differ.", "The remaining notes are on the crystal's structure and ground state.", "r²SCAN can choose the wrong magnetic order in a metal."], "caution": "The crystal's structure or ground state is in some doubt; see the notes after the results.", "values": {"sites": {"Gd1": {"isomer_shift_mm_per_s": 0.62, "quadrupole_coupling_mm_per_s": -5.32, "Vzz_1e21_V_per_m2": -12.1, "asymmetry": {"from": 0.5, "to": 0.52}, "Vzz_axis": "towards a neighbouring C"}, "Gd2": {"isomer_shift_mm_per_s": 0.63, "quadrupole_coupling_mm_per_s": -7.03, "Vzz_1e21_V_per_m2": -16.0, "asymmetry": 0.37, "Vzz_axis": "towards a neighbouring C"}, "Gd3": {"isomer_shift_mm_per_s": 0.6, "quadrupole_coupling_mm_per_s": -0.89, "Vzz_1e21_V_per_m2": -2.03, "asymmetry": {"from": 0.49, "to": 0.81}, "Vzz_axis": "along b"}, "Gd4": {"isomer_shift_mm_per_s": 0.59, "quadrupole_coupling_mm_per_s": -15.61, "Vzz_1e21_V_per_m2": -35.5, "asymmetry": 0.02, "Vzz_axis": "towards a neighbouring C"}, "Gd5": {"isomer_shift_mm_per_s": 0.57, "quadrupole_coupling_mm_per_s": {"from": -4.72, "to": -4.55}, "Vzz_1e21_V_per_m2": {"from": -10.7, "to": -10.3}, "asymmetry": 0.04}}, "mean_isomer_shift_mm_per_s": 0.6}, "structure": {"cell": {"a": 21.648, "b": 3.737, "c": 15.361, "beta": 123.13}, "sites": [["Gd", "4i", 0.0053, 0, 0.1119], ["Gd", "4i", 0.0065, 0, 0.3973], ["Gd", "4i", 0.3273, 0, 0.1194], ["Gd", "4i", 0.3333, 0, 0.8914], ["Gd", "4i", 0.3368, 0, 0.3607], ["C", "4i", 0.1247, 0, 0.7274], ["C", "4i", 0.1249, 0, 0.9619], ["C", "4i", 0.1975, 0, 0.0182], ["C", "4i", 0.1969, 0, 0.7771], ["C", "4i", 0.4626, 0, 0.4713], ["C", "4i", 0.4629, 0, 0.9703], ["Cl", "4i", 0.1677, 0, 0.5096], ["Cl", "4i", 0.1715, 0, 0.2517], ["Cl", "4i", 0.4753, 0, 0.7311]], "relaxed_in": "r²SCAN", "starting_structure": "a calculated one from the Materials Project"}, "ground_state": {"method": "r²SCAN", "program": "dft", "energy_above_hull_meV_per_atom": 0, "magnetic_order": "ferrimagnetic", "kind_of_order_is_decided_in_this_method": false}, "notes_on_the_results": {"notes": ["No hyperfine field is given, since in our tests at Eu and Gd its contact part was 3 to 8 times the whole measured field.", "The remaining notes are on the crystal's structure and ground state.", "The magnetic order is undecided, since the lowest states are too close to rank with confidence. Its opposed Gd moments are equal, as in an antiferromagnet, and it counts as ferrimagnetic only because no symmetry relates their sites."]}, "run_times": {"this_property": ["r²SCAN single point with electric field gradients, 2 runs (28 atoms, spin-polarised): 4.2 min (135 k-points) and 7.2 min (225 k-points) on 16 vCPUs (AMD EPYC)."]}}